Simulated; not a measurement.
{"formula": "Fe3Al", "space_group": "Fm-3m", "property": "magnetic ground state among collinear orders", "method": {"name": "r²SCAN", "program": "dft", "known_error": "On metals of V to Ni other than oxides and halides in our tests, it told rightly whether a magnet has a net moment or is an antiferromagnet in 82 of 96, made strong magnets' net moments 14% too large on average, and gave moments to 13 of 22 that have no magnetic order."}, "notes": ["The moments are spins alone, and a site's is that within a sphere whose radius is about 0.4 of its atom's shortest bond.", "A label such as Fe1 counts that element's sites, in the structure's order.", "Moments that are too large can reverse the polarisation's sign, as they do in iron.", "A real form can lie above another if it is made at high pressure or temperature. DFT can also misrank two forms, as r²SCAN puts rutile above anatase, and hcp Co above bcc.", "r²SCAN puts the magnetic metals Cr, Fe and Co too low in energy beside many of their compounds, so one that has been made can seem unstable, most of all where that element is among its competing phases.", "In our tests r²SCAN made most magnetic metals' net moments too large, a few by over half. A weak moment can be several times too large, and even a large one may not be real."], "caution": "Some of these results are doubtful; see the notes after them.", "structure": {"cell": {"a": 5.785}, "sites": [["Fe", "4a", 0, 0, 0], ["Fe", "8c", 0.25, 0.25, 0.25], ["Al", "4b", 0.5, 0.5, 0.5]], "relaxed_in": "r²SCAN", "starting_structure": "a calculated one from the Materials Project"}, "values": {"magnetic_order": "ferromagnetic", "kind_of_order_is_decided_in_this_method": true, "net_moment_μB_per_formula_unit": 7.43, "magnetisation_T": 1.79, "site_moments_μB": {"Fe1": 2.64, "Fe2": 2.64, "Al": -0.11}, "spin_polarisation_at_fermi_level_percent": -71, "list_of_orders": [{"order": "parallel spins", "energy_meV_per_magnetic_atom": 0}, {"order": "spins opposed in 1/4 of the Fe1–Fe2 pairs at 2.50 Å and 1/3 of the Fe2–Fe2 pairs at 2.89 Å", "energy_meV_per_magnetic_atom": 110}, {"order": "spins opposed in 1/4 of the Fe1–Fe2 pairs at 2.50 Å and half of the Fe2–Fe2 pairs at 2.89 Å", "energy_meV_per_magnetic_atom": 130}, {"order": "spins opposed in all of the Fe1–Fe2 pairs at 2.50 Å and none of the Fe2–Fe2 pairs at 2.89 Å", "energy_meV_per_magnetic_atom": 464}]}, "measured": ["The measured magnetic order is ferromagnetic, by magnetisation measurements, on an arc-melted bulk alloy (Dash et al., Physical Chemistry Chemical Physics, 2019).", "The measured ordered moment of its Fe atoms is 2.18 μB, the larger of two Fe sites' moments (quoted by Bansil et al., arXiv:cond-mat/9910249, 1999).", "A real order can be non-collinear, or repeat over a longer distance than any of the few arrangements that are calculated.", "An ordered moment that is measured by neutrons includes the orbital part, and in an antiferromagnet is lowered by zero-point fluctuations of the spins, while a calculated one is the spin within a sphere.", "Measured: saturation magnetisation 1.1 T (293 K).", "Measured: saturation moment per atom 1.3 μB."], "ground_state": {"method": "r²SCAN", "program": "dft", "energy_above_hull_meV_per_atom": 41}, "notes_on_the_results": {"notes": ["By their coarse meshes of k-points, the list's energies can be several meV off.", "The polarisation is averaged over about 0.1 eV, and is negative since it favours the minority spin.", "Another structure of this formula, one from the Materials Project in space group Pm-3m, lies 34 meV per atom below the crystal.", "This is the lowest state found from nine collinear starts. The list's distances and energies, per Fe, are from rougher runs with fewer k-points, on the structure relaxed from parallel spins. With the two compared states relaxed and with the full k-points, the best other state of this shape lies 121 meV per Fe higher. One opposed order ends in a cell of another shape, which differs from this one by a strain of up to 11%, and lies 65 meV per Fe above this state. That isn't a coupling of the spins. An order that turns over less often, as with two layers up and two down, lies closer to parallel spins, at +65 meV per Fe with the full k-points, but isn't counted as the best other state. The list leaves out further states, from +166 up."]}}